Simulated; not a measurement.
{"formula": "KCaFeBr5", "space_group": "C2/c", "property": "orbital make-up of the electronic states", "method": {"name": "r²SCAN+U+rVV10 (U = 2.5 eV on Fe), with Löwdin's projections of the states", "program": "our DFT code", "known_error": "In our tests on eleven compounds of Cr to Ni, VASP's U, which acts on other orbitals than our DFT code's, gave the d states 1 to 9 points more of the valence edge, in one made the lowest empty state another band's, and moved the d states' centre up by up to 0.4 eV and the anion's p down by up to 0.6 in the five where those were compared, while another choice of orbitals often changes a share by 10 to 60% of itself."}, "notes": ["Our DFT code projects the states on free atoms' orbitals, made orthogonal by Löwdin's method, and our own script averages over energy, so counts and shares are approximate.", "A shell's centre is the mean energy of the middle 80% of its filled states, over all its element's atoms, and its marks are the means around their 10% and 90% points. Its count includes its share of the bonds, so a formally empty shell has one too.", "Energies are from the valence-band top, and states are counted down to −12 eV, or −17 for K 3p and Br 4p. A shell may have gaps between its marks, so its centre is a mean and needn't be a level. Weight in a distant band can pull a mark far out, and the centre too.", "The U lowers the filled states of the shell that it acts on and raises the empty ones, so these figures depend on its size.", "The shares of the highest filled and the lowest empty state are means over any states that are degenerate with them. Those within 0.3 eV can differ, since a flatter band nearby can outweigh that state.", "The rest of the states lies in shells that aren't named, such as most elements' outer s, or in no orbital, as between the atoms. Most metals' empty p shells aren't projected on, so their neighbours' counts and shares take in part of that weight.", "The empty d shell of Ca is projected on for the shares, and not for the counts.", "The d shell of Ca is wide enough to take in part of the neighbours' states, so its weight in the filled states can be too high.", "These states are calculated without spin–orbit coupling, which would split Br 4p.", "The remaining notes are on the crystal's structure and ground state.", "In our tests on five chlorides and bromides, the gap in r²SCAN with a U was up to 1.5 eV too narrow.", "r²SCAN+U+rVV10 can choose the wrong magnetic order, or give one to a crystal that really has none."], "caution": "The crystal's structure or ground state is in some doubt; see the notes after the results.", "structure": {"cell": {"a": 9.21, "b": 12.345, "c": 10.113, "beta": 112.35}, "sites": [["K", "4e", 0, 0.3521, 0.25], ["Ca", "4a", 0, 0, 0], ["Fe", "4e", 0, 0.6816, 0.25], ["Br", "4e", 0, 0.0931, 0.25], ["Br", "8f", 0.1282, 0.2093, 0.6223], ["Br", "8f", 0.1758, 0.4333, 0.9473]], "relaxed_in": "r²SCAN+U+rVV10 (U = 2.5 eV on Fe)", "starting_structure": "a calculated one from the Alexandria database"}, "values": {"filled_shells": {"K 3p": {"electrons_per_atom": 6.0, "centre_eV": -12.47, "lower_mark_eV": -12.5, "upper_mark_eV": -12.4}, "Fe 3d": {"electrons_per_atom": 6.2, "centre_eV": -3.63, "lower_mark_eV": -5.0, "upper_mark_eV": -0.4}, "Br 4p": {"electrons_per_atom": 5.7, "centre_eV": -1.79, "lower_mark_eV": -3.1, "upper_mark_eV": -0.9}}, "shares_within_0.3_eV_of_the_valence_band_top_percent": {"Fe 3d": 71, "Br 4p": 27, "Ca 3d": 1, "the rest": 1}, "shares_within_0.3_eV_of_the_conduction_band_bottom_percent": {"Fe 3d": 91, "Br 4p": 5, "Ca 3d": 1, "the rest": 4}, "shares_of_the_highest_filled_state_percent": {"Fe 3d": 67, "Br 4p": 31, "Ca 3d": 1, "the rest": 1}, "shares_of_the_lowest_empty_state_percent": {"Fe 3d": 91, "Br 4p": 4, "Ca 3d": 1, "the rest": 3}}, "ground_state": {"method": "r²SCAN+U+rVV10", "program": "our DFT code", "energy_above_hull_meV_per_atom": 56, "magnetic_order": "antiferromagnetic"}, "notes_on_the_results": {"notes": ["The highest energy at which K 3p holds most of the states is −12.39 eV, and the next band begins 7.35 eV above that.", "The remaining notes are on the crystal's structure and ground state.", "The electrons with a U may settle in several states, and this is the lowest that a search found in this cell."]}, "run_times": {"this_property": ["Our DFT code, r²SCAN+U+rVV10 single point with density of states, 2 runs (32 atoms, 3×3×3 k-mesh, 210-point k-mesh for the density of states, spin-polarised): 3.5 to 4.9 min each on 16 vCPUs (Intel Xeon).", "Of these, the runs added for the analysis of the shells (methods run: r²SCAN+U+rVV10) used 56 vCPU-minutes.", "Of these, the runs added for the analysis of the band edges (methods run: r²SCAN+U+rVV10) used 79 vCPU-minutes.", "A calculation may also rest on runs that weren't added for it."]}}